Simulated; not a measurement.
{"formula": "Mn2CrSbO6", "space_group": "P2_1/c", "property": "electronic permittivity and Born charges", "method": {"name": "HSE06 perturbation theory, with the ions held, on the structure from r²SCAN+U (U = 1.7 eV on Mn and 1 eV on Cr), in its magnetic order", "program": "dft", "known_error": "In our tests of HSE06 on 15 magnetic insulators, beside four in which it gave no value or didn't finish, the electronic permittivity was typically 6% from the measured one, and no crystal's mean error was much over 10%, except in two compounds of Eu, whose values were 20 and 51% too high."}, "notes": ["The indices and the reflectance, at normal incidence, hold well below the gap and above the vibrations, and the polarisability is by Clausius and Mossotti's relation. A single permittivity is a mean over directions, and the single index and the reflectance follow from the mean electronic permittivity. The principal indices are listed lowest first, and the birefringence is their spread.", "Tensors have x along a and y in the plane of a and b, and a Born tensor is that of the atom at its site's listed position, with a row for each direction of the field. An element's sites are numbered in the structure's order.", "The structure's stability wasn't tested in HSE06.", "The values leave out spin–orbit coupling.", "The remaining notes are on the crystal's structure and ground state.", "In our tests on oxides, the gap in r²SCAN with a U missed measured ones by 0.5 eV on average, and was about as often too wide as too narrow.", "r²SCAN+U can choose the wrong magnetic order, or give one to a crystal that really has none."], "values": {"electronic_permittivity": 4.46, "refractive_index": 2.11, "principal_refractive_indices": [2.108, 2.113, 2.114], "birefringence": 0.006, "reflectance_below_the_gap": 0.128, "electronic_polarisability_Å3_per_formula_unit": 13.6, "electronic_permittivity_tensor": [[4.45, 0, 0.01], [0, 4.47, 0], [0.01, 0, 4.46]], "born_charges_e": [{"site": "Mn", "mean": 2.47, "tensor": [[2.49, 0.11, 0.01], [0.17, 2.49, -0.04], [-0.01, 0.01, 2.41]]}, {"site": "Cr", "mean": 3.5, "tensor": [[3.49, 0.32, -0.43], [-0.18, 3.6, 0.18], [0.22, 0.29, 3.41]]}, {"site": "Sb", "mean": 5.12, "tensor": [[5.09, 0.34, 0.46], [-0.24, 5.16, -0.1], [-0.32, -0.24, 5.12]]}, {"site": "O1", "mean": -2.28, "tensor": [[-2.37, 0.6, 0.07], [0.64, -2.65, -0.11], [0.08, -0.14, -1.83]]}, {"site": "O2", "mean": -2.27, "tensor": [[-2.48, -0.63, -0.01], [-0.65, -2.52, -0.07], [0.04, -0.06, -1.82]]}, {"site": "O3", "mean": -2.22, "tensor": [[-1.94, 0.11, -0.09], [0.22, -1.7, -0.05], [-0.06, 0.01, -3.03]]}]}, "structure": {"cell": {"a": 5.225, "b": 5.375, "c": 9.17, "beta": 124.25}, "sites": [["Mn", "4e", 0.2334, 0.0517, 0.7471], ["Cr", "2a", 0, 0, 0], ["Sb", "2d", 0.5, 0, 0.5], ["O", "4e", 0.1291, 0.1915, 0.4395], ["O", "4e", 0.2472, 0.694, 0.4344], ["O", "4e", 0.3714, 0.0543, 0.2512]], "relaxed_in": "r²SCAN+U (U = 1.7 eV on Mn and 1 eV on Cr)", "starting_structure": "a measured one from the Crystallography Open Database"}, "ground_state": {"method": "r²SCAN+U", "program": "dft", "energy_above_hull_meV_per_atom": 31, "magnetic_order": "antiferromagnetic"}, "run_times": {"this_property": ["HSE06 single point (40 atoms, 12 k-points, spin-polarised): 75 s on 16 vCPUs (AMD EPYC).", "HSE06 DFPT permittivity and Born charges with their ground state (40 atoms, 12 k-points, spin-polarised): 32 min on 32 vCPUs (AMD EPYC).", "Together these used 17 vCPU-hours."]}}